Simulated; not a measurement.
{"formula": "Sr2AlO3F", "space_group": "P4/nmm", "property": "Seebeck coefficient against doping and temperature", "of": {"carriers": "electrons"}, "method": {"name": "Boltzmann equation at a constant relaxation time, on HSE06's bands with spin–orbit coupling, as our own script fitted them to its levels and r²SCAN's", "program": "The DFT code and BoltzTraP2 26.3.1", "known_error": "In our only tests with gaps over 1 eV in r²SCAN, on three oxides and TiCoSb, whose gaps reach 2.2 eV, it fell short of all 14 measured coefficients, typically by a third. Our checks add no k-points between the lines that a note describes, so a value can occasionally be off by several times what they show, above all where many bands cross near an edge, as in a supercell."}, "notes": ["Each mass is that of one parabolic band with as many electrons and the same conductivity or Seebeck coefficient.", "The values without an axis are for grains of all orientations side by side.", "While one sign of carrier conducts, the coefficient depends on how the relaxation time changes with energy, and not on its length. The second set of values has scattering in proportion to the density of states, which in doped crystals missed measurements by more, nearly always falling short, and sometimes had the wrong sign.", "Doping only moves the Fermi level in the static crystal's bands, which is crude at 10²¹ per cm³. Phonon drag and polarons are left out, and whether the crystal can be so doped or so heated isn't calculated.", "The remaining notes are on the crystal's structure and ground state.", "The gap in r²SCAN is typically 20 to 30% too narrow, by our tests."], "values": {"net_doping_per_cm3": [1e+18, 1e+19, 1e+20, 1e+21], "seebeck_coefficient_microvolt_per_K": {"300 K": [-410, -219, -71, -23], "600 K": [-501, -306, -132, -46], "900 K": [-560, -364, -182, -67]}, "seebeck_coefficient_with_scattering_by_density_of_states_microvolt_per_K": {"300 K": [-362, -174, -35, -19], "600 K": [-446, -251, -81, -30], "900 K": [-498, -301, -121, -40]}, "seebeck_coefficient_by_axis_microvolt_per_K": {"a": {"300 K": [-413, -222, -78, -25], "600 K": [-510, -315, -142, -48], "900 K": [-572, -376, -193, -69]}, "c": {"300 K": [-401, -209, -44, 18], "600 K": [-469, -272, -80, 16], "900 K": [-506, -308, -113, -6]}}, "conductivity_over_relaxation_time_1e18_per_ohm_m_s": {"300 K": [0.052, 0.52, 4.6, 31], "600 K": [0.048, 0.47, 4.3, 31], "900 K": [0.043, 0.43, 4.0, 31]}, "conductivity_over_relaxation_time_by_axis_1e18_per_ohm_m_s": {"a": {"300 K": [0.059, 0.59, 5.5, 45], "600 K": [0.056, 0.56, 5.3, 45], "900 K": [0.054, 0.53, 5.2, 44]}, "c": {"300 K": [0.039, 0.38, 2.8, 2.8], "600 K": [0.031, 0.3, 2.2, 2.9], "900 K": [0.023, 0.22, 1.7, 3.0]}}, "fermi_level_above_the_conduction_band_bottom_eV": {"300 K": [-0.06, 0.01, 0.14, 0.5], "600 K": [-0.17, -0.05, 0.12, 0.49], "900 K": [-0.31, -0.13, 0.08, 0.49]}, "conductivity_mass_in_electron_masses": {"300 K": [0.54, 0.54, 0.61, 0.91], "600 K": [0.59, 0.59, 0.66, 0.91], "900 K": [0.65, 0.66, 0.7, 0.92]}, "seebeck_mass_in_electron_masses": {"300 K": [0.52, 0.52, 0.53, 0.78], "600 K": [0.53, 0.53, 0.55, 0.77], "900 K": [0.56, 0.56, 0.59, 0.76]}, "highest_power_factor_over_relaxation_time_1e10_W_per_m_K2_s": {"300 K": 2.9, "600 K": 7.5, "900 K": 15}, "doping_at_that_power_factor_per_cm3": {"300 K": 3e+19, "600 K": 6e+20, "900 K": 5e+20}, "seebeck_coefficient_at_that_power_factor_microvolt_per_K": {"300 K": -137, "600 K": -62, "900 K": -92}, "with_a_coefficient_of_at_least_100_microvolt_per_K": {"highest_power_factor_over_relaxation_time_1e10_W_per_m_K2_s": {"600 K": 7.5, "900 K": 15}, "doping_at_that_power_factor_per_cm3": {"600 K": 9e+19, "900 K": 4e+20}, "seebeck_coefficient_at_that_power_factor_microvolt_per_K": {"600 K": -142, "900 K": -101}}, "gap_of_these_bands_eV": 5.07}, "structure": {"origin_choice": 2, "cell": {"a": 3.725, "c": 13.21}, "sites": [["Sr", "2c", 0.25, 0.25, 0.1018], ["Sr", "2c", 0.25, 0.25, 0.3765], ["Al", "2c", 0.25, 0.25, 0.7743], ["O", "2c", 0.25, 0.25, 0.9117], ["O", "4f", 0.75, 0.25, 0.2513], ["F", "2c", 0.25, 0.25, 0.5686]], "relaxed_in": "r²SCAN", "starting_structure": "a calculated one, made by putting other elements into a structure from the Materials Project or the Crystallography Open Database and relaxing it with the learned potential PET-OMat"}, "ground_state": {"method": "r²SCAN", "program": "dft", "energy_above_hull_meV_per_atom": 17, "magnetic_order": "none"}, "notes_on_the_results": {"notes": ["The bands are r²SCAN's, corrected by a fit to HSE06's own levels at 40 k-points. Near the edges the fit misses a point that is left out of it by about 1 meV, on average.", "The bands have a gap of 5.07 eV, against a gap of 4.07 eV in r²SCAN with spin–orbit coupling.", "The sums count the calculated bands' states within 1.2 eV of the band edges, with BoltzTraP2's limit on the Fermi function's argument (fd._FD_XMAX) set to 60. For the second set, our script finds the mean squared velocity at each energy in bins of 0.005 meV, on up to eight randomly shifted k-meshes.", "BoltzTraP2 interpolated the bands from 309 k-points that symmetry leaves distinct, and misses further points near the edges by about 1 meV. The crystal's lattice planes lie up to 13.2 Å apart, so each k-point near a band edge was put on a line of 16 across the zone, at right angles to those planes. As a check, the sums were repeated with lines of half as many, and with a Fourier series that is smoother from one line to the next, each time with other random shifts. That changes the given tables of Seebeck coefficients and conductivities by 1% or less, with a coefficient's size taken as at least 86 μV/K and at most 500.", "The highest power factor is sought among the dopings of 10¹⁷ to 10²¹ per cm³ that give the coefficient the carriers' own sign, and leave the Fermi level within 0.5 eV of the gap. At 600 and 900 K its coefficient is under 100 μV/K in size, so the carriers' own conduction of heat would leave a poor thermoelectric."]}, "run_times": {"this_property": ["r²SCAN+SOC single point with band energies, 5 runs (14 atoms, 50 k-points): from 5 s (bands at 10 k-points) to 21 s (bands at 77 k-points) on 16 vCPUs (AMD EPYC), summing to 52 s.", "Gaussian-process model of a hybrid's correction to the bands, 3 runs: 1 s each on 4 vCPUs (AMD EPYC), summing to 3 s.", "HSE06+SOC single point with band energies, 2 runs (14 atoms, 36 k-points, light settings): 49 s (bands at 18 k-points) and 59 s (bands at 12 k-points) on 16 vCPUs (AMD EPYC).", "r²SCAN+SOC single point with band energies, 2 runs (14 atoms, 50 k-points, bands at 112 k-points): 33 to 35 s each on 16 vCPUs (Intel Xeon).", "BoltzTraP2, band interpolation and Boltzmann transport, 3 runs (14 atoms, 8 bands): from 27 s (172 irreducible k-points) to 36 s (309 irreducible k-points) on 4 vCPUs (AMD EPYC), summing to 96 s.", "Together these used 67 vCPU-minutes."]}}